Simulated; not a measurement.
{"property": "migration barrier of a dopant or an impurity", "host": "MoS2", "host_structure": "bulk 2H", "guest": "Br", "defect": "interstitial Br", "charge": 1, "unpaired_electrons": 0, "choice_of_charge": "A rough first look in r²SCAN tried the charges +1 and −1. This one was taken as the lowest of those over part of the gap. It needn't be the stable one at a given Fermi level.", "definition": "The highest point of the lowest path that was found on which the guest can travel without end in at least one direction, counted from the defect's lowest form (a form is a relaxed local minimum), at a fixed charge and spin. As for diffusion in equilibrium, the path needn't pass through that form, though a guest that starts there has to get out of it first. The guest may take a host atom's site while that atom stays beside it (within 3.3 Å for the lowest form, unless the path has a lower one, and about 4.7 Å on the way, or 0.3 Å more in the larger cell). It leaves out the energy to form the defect, and any trapping at others.", "method": "Plane-wave PAW DFT in our DFT code, on the host's measured lattice (Physical Review B 65, 092105, 2002), with the supercell fixed and all atoms free, but for one far atom in each layer, whose two coordinates along the layer were fixed to keep the layers in register. Forms were relaxed from many starts and joined by climbing-image elastic bands, in r²SCAN at 420 eV, in 72 sites with one mean-value k-point. The search then went on from its low forms and hops in 192 sites with one mean-value k-point. In all it took 76 relaxations and 42 bands in r²SCAN. r²SCAN's barrier is from single points on the deciding structures, at 520 eV with 2×2×2 k-points. HSE06's adds to each of those the change from r²SCAN to HSE06 in the 72-site cell, where both relaxed the forms and the bands. HSE06 had no search of its own. The barrier has no spin polarisation. Single points at 420 eV, with the searches' k-points, then tested the lowest form and the highest saddle against r²SCAN's triplet and, if that lay under 2.5 eV above, against a start with opposite spins. Warnings about magnetism can come from those. A charged cell has a uniform background, and no correction, which would nearly cancel in a barrier. There is no zero-point, thermal, spin–orbit or added dispersion term.", "known_errors": "Against measured barriers of interstitials, r²SCAN missed 13 in covalent semiconductors, mostly silicon, by 0.11 eV on average (at worst 0.75 too low); 5 of H, Li and He in TiO₂, SnO₂ and In₂O₃ by 0.42 eV on average (at worst 1.15 too low); and 10 loosely measured ones, most in nitrides, by 0.43 eV on average (at worst 1.15 too low). HSE06 did about as well. None was of a halogen or in HfO₂, ZrO₂ or Al₂O₃, and a measured barrier can include trapping or be along a harder direction. The search can miss a lower form or path. A second one, with other random starts and twice the effort, moved 3 of 97 barriers by over 0.1 eV. VASP, on the same structures, came within 0.02 eV of 18 r²SCAN barriers of closed-shell defects in hosts with a gap, on average, and 0.11 at worst.", "doubts": ["Some of these results are doubtful; see the notes after them."], "migration_barrier_eV": {"r2SCAN": 0.27, "HSE06": 0.25}, "r2SCAN_barrier_is_for_travel": "within the (0 0 1) plane", "directions": {"about": "These are r²SCAN's as relaxed, and those by extent count from form A. Directions and planes are in the conventional cell, and stand for their equivalents, which together may span more dimensions than one path does. All but the lowest had a lighter search, and so are upper bounds.", "r2SCAN_barriers_by_extent_of_travel_eV": {"within the (0 0 1) plane": 0.27}}, "path": {"about": "Structures and energies here are r²SCAN's as relaxed, before the final single points, and energies count from form A. A letter stands for all of a form's copies by symmetry, and a hop may be taken either way. Up to five of the lowest forms are listed, with those on the path. Other atoms than those named may lie well off their sites.", "forms": {"A": {"r2SCAN_energy_eV": 0.0, "is": "Br between the sites. Nearest to the guest are 2 S at 2.24 Å."}, "B": {"r2SCAN_energy_eV": 0.78, "is": "Br on a site of S, with a displaced S atom 2.9 Å from it. Nearest to the guest are 3 Mo at 2.53 to 2.60 Å and 1 S at 2.87 Å."}, "C": {"r2SCAN_energy_eV": 1.06, "is": "Br between the sites. Nearest to the guest are 6 S at 2.65 to 2.67 Å."}, "D": {"r2SCAN_energy_eV": 1.52, "is": "Br between the sites. Nearest to the guest are 1 S at 2.14 Å, 1 S at 2.64 Å and 1 Mo at 2.66 Å."}, "E": {"r2SCAN_energy_eV": 6.77, "is": "Br between the sites, with a displaced S atom 2.5 Å from it. Nearest to the guest are 1 S at 2.46 Å, 3 Mo at 2.47 to 2.63 Å, 2 S at 2.81 to 2.82 Å and 1 S at 3.02 Å."}}, "hops": [{"hop": 1, "between": ["A", "A"], "largest_moves": "Br by 1.6 Å", "r2SCAN_energies_along_it_eV": [0.01, 0.11, 0.27, 0.12, 0.02], "is_the_highest": true}], "a_sequence_of_hops_that_repeats": [1], "at_the_highest_saddle": "Nearest to the guest are 1 S at 2.05 Å."}, "r2SCAN_as_relaxed_by_sites_in_the_supercell_eV": {"72": 0.25, "192": 0.27, "72, for the larger cell's form and saddle": 0.25}, "structures": {"about": "The cells are the host's measured ones. The atoms are those within 4.5 Å of the guest, in Å from it, as r²SCAN relaxed them. The saddle needn't lie beside the lowest form.", "space_group": "P6_3/mmc (194)", "conventional_cell_ang": [[3.169, 0.0, 0.0], [-1.585, 2.744, 0.0], [0.0, 0.0, 12.324]], "supercell_ang": [[12.676, 0.0, 0.0], [-6.338, 10.978, 0.0], [0.0, 0.0, 24.648]], "lowest_form": ["Br 0.00 0.00 0.00", "S 0.78 -0.45 -2.05", "S -0.78 0.45 2.05", "S 0.83 -2.29 1.81", "S -0.83 2.29 -1.81", "S -2.40 -0.42 -1.81", "S 2.40 0.42 1.81", "Mo -0.86 0.50 -3.42", "Mo 0.86 -0.49 3.43", "S -0.80 -3.17 -1.73", "S 2.35 2.28 -1.73", "S -2.35 -2.27 1.73", "S 0.80 3.17 1.73", "Mo 0.78 -2.34 -3.36", "Mo 2.42 0.50 -3.36", "Mo -0.77 2.35 3.36", "Mo -2.42 -0.50 3.36", "S 2.34 -3.18 -1.72", "S 3.93 -0.44 -1.72", "S -2.34 3.18 1.73", "S -3.93 0.44 1.73"], "highest_saddle": ["Br 0.00 0.00 0.00", "S 0.00 -0.09 -2.05", "S -1.64 0.85 2.04", "S 1.64 0.85 2.04", "S 0.00 -1.97 2.02", "S -1.58 2.61 -1.58", "S 1.59 2.61 -1.58", "S -3.13 -0.07 -1.57", "S 3.13 -0.07 -1.57", "Mo 0.00 -0.10 3.54", "S -1.55 -2.81 -1.56", "S 1.55 -2.81 -1.56", "Mo -1.68 0.88 -3.25", "Mo 1.68 0.88 -3.25", "Mo 0.00 -2.03 -3.24", "S 0.00 3.54 1.92", "S -3.15 -1.91 1.92", "S 3.16 -1.91 1.92"]}, "notes_on_the_results": {"doubts": ["The test that the top is a first-order saddle didn't settle."]}, "warnings_in_any_run_including_those_set_aside": {"cutoff_below_recommended": "The cutoff of 420 eV is below the recommended 500 eV.", "barrier_in_doubt": "Irregular forces or failed SCFs left it unclear whether the highest-energy image is a first-order saddle point.", "neb_end_point": "The last end point has a residual force of 0.118 eV/Å, so the barrier from this end point is underestimated.", "neb_electronic_states": "The barrier may be based on energies from two different electronic states.", "lost_moment": "An atom or the cell lost its initial magnetic moment.", "changed_orbitals": "An atom's p, d or f electrons moved to other orbitals or atoms between two SCF runs."}, "run_times": ["a first look at one charge, with several r²SCAN relaxations side by side, in our DFT code (73 atoms): 312 s on 16 vCPUs (AMD EPYC).", "a stretch of the search, which is many r²SCAN relaxations and elastic bands, in our DFT code, 4 runs (73 to 193 atoms): 3,229 to 6,528 s each on 16 vCPUs (AMD EPYC).", "r²SCAN single point, in our DFT code, 2 runs (73 atoms): 23 to 24 s each on 16 vCPUs (AMD EPYC).", "r²SCAN single point, at the higher cutoff and on the finer mesh, in our DFT code, 2 runs (193 atoms): 261 to 305 s each on 16 vCPUs (AMD EPYC).", "relaxations in r²SCAN and then in HSE06, in our DFT code (73 atoms): 112 s on 16 vCPUs (AMD EPYC).", "elastic bands in r²SCAN and then in HSE06, with their ends' relaxations, in our DFT code (73 atoms): 396 s on 16 vCPUs (AMD EPYC).", "HSE06 single point, in our DFT code (73 atoms): 72 s on 16 vCPUs (AMD EPYC).", "r²SCAN single points that test a closed shell against spin-polarised states, in our DFT code (193 atoms): 515 s on 16 vCPUs (AMD EPYC).", "r²SCAN and HSE06 single points that test a closed shell against spin-polarised states, in our DFT code, 2 runs (73 atoms): 374 to 426 s each on 16 vCPUs (AMD EPYC)."]}